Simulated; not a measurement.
{"formula": "Nb2VSb", "space_group": "Ama2", "property": "electric field gradients and quadrupole couplings", "method": {"name": "r²SCAN", "program": "dft", "known_error": "In our tests on 74 crystals, none a known magnet or with a U, 83 quadrupole couplings lay typically 10% from the measured ones, but small ones can be far off, and in four salts with nearly degenerate d orbitals Fe's Mössbauer splittings were mostly 1.6 to 3 times too large."}, "notes": ["The gradients are for atoms at rest. Vzz is the tensor's principal value of largest size. A coupling is the size of eQVzz/h, for the isotope's tabulated quadrupole moment Q (Stone, IAEA, INDC(NDS)-0833, 2021). A site's number counts its element's sites in the structure's order.", "Spin–orbit coupling is left out, which can move the gradients at and beside Sb. In our tests it moved some heavy elements' by next to nothing, and Bi's in Bi₂Se₃ by over half.", "The gradients are those of the magnetic state, whose order, uneven filling of the orbitals or slight distortion can give a site a gradient or an asymmetry that the structure's symmetry forbids. Where it makes a site's atoms differ, the largest is given. An NQR line leaves out the hyperfine field of that order, which would split it."], "caution": "Some of these results are doubtful; see the notes after them.", "structure": {"cell": {"a": 5.205, "b": 7.274, "c": 7.311}, "sites": [["Nb", "4a", 0, 0, 0], ["Nb", "4b", 0.25, 0.1236, 0.3702], ["V", "4b", 0.25, 0.3714, 0.1196], ["Sb", "4b", 0.25, 0.2413, 0.7458]], "relaxed_in": "r²SCAN", "starting_structure": "a calculated one from the Open Quantum Materials Database"}, "values": {"sites": {"Nb1": {"Vzz_1e21_V_per_m2": 2.39, "asymmetry": 0.31, "isotope": "93Nb", "quadrupole_coupling_size_MHz": 18.5, "highest_NQR_line_MHz": 3.06}, "Nb2": {"Vzz_1e21_V_per_m2": -1.55, "asymmetry": 0.78, "isotope": "93Nb", "quadrupole_coupling_size_MHz": 12.0, "highest_NQR_line_MHz": 1.89}, "V": {"Vzz_1e21_V_per_m2": -1.92, "asymmetry": 0.4, "isotope": "51V", "quadrupole_coupling_size_MHz": 2.41, "highest_NQR_line_MHz": 0.508}, "Sb": {"Vzz_1e21_V_per_m2": -3.0, "asymmetry": 0.22, "Vzz_axis": "at 65° to its shortest bond (to V)", "isotope": "121Sb", "quadrupole_coupling_size_MHz": 39.4, "highest_NQR_line_MHz": 11.7}}}, "ground_state": {"method": "r²SCAN", "program": "dft", "energy_above_hull_meV_per_atom": 46, "magnetic_order": "antiferromagnetic", "kind_of_order_is_decided_in_this_method": false}, "notes_on_the_results": {"notes": ["By Löwdin's projections, Sb's p orbital along the axis of Vzz holds 1.19 electrons, and the two across it 1.19 each on average. These counts move charge from anions to cations, so they compare only between sites with like neighbours, and to about 0.03 electron. In our tests an imbalance of under 0.2 electron followed the gradient poorly.", "At Nb1, Nb2 and V, a coarser mesh of k-points may change the gradient by up to a quarter, or by 0.04 × 10²¹ V/m² where it is small.", "The remaining notes are on the crystal's structure and ground state.", "The magnetic order is undecided, since the lowest states are too close to rank with confidence. Only some starts reach its moments, and DFT often gives such a metal moments that the real one lacks, so this one's may not be real."]}, "run_times": {"this_property": ["r²SCAN single point with electric field gradients, 2 runs (8 atoms, spin-polarised): 3.9 min (1,296 k-points) and 6.9 min (2,662 k-points) on 16 vCPUs (AMD EPYC).", "r²SCAN single point (8 atoms, 640 k-points, spin-polarised): 2.5 min on 16 vCPUs (AMD EPYC).", "Together these used 3.6 vCPU-hours."]}}